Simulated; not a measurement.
{"formula": "MnB", "space_group": "Pnma", "property": "relaxed structure and ground state", "method": {"name": "r²SCAN", "program": "dft", "in_general": "The crystal is relaxed with density functional theory in a plane-wave PAW code, using r²SCAN, a meta-GGA functional, with spin. DFT starts from a learned potential's guess (PET-MAD or PET-OMat) where that lies near the starting structure, and from the starting structure too where the guess goes far. A few collinear magnetic orders are tried wherever a moment survives, and the relaxation keeps the starting symmetry unless such an order lowers it. All this is at 0 K, for perfectly ordered crystals, without zero-point energy, spin–orbit coupling, a Hubbard U or long-range dispersion forces.", "caveats": ["In our tests r²SCAN made most magnetic metals' net moments too large, a few by over half. A weak moment can be several times too large, and even a large one may not be real."]}, "notes": ["In our tests r²SCAN made most magnetic metals' net moments too large, a few by over half. A weak moment can be several times too large, and even a large one may not be real."], "structure": {"cell": {"a": 5.482, "b": 2.957, "c": 4.107}, "sites": [["Mn", "4c", 0.1748, 0.25, 0.1225], ["B", "4c", 0.0339, 0.25, 0.6161]], "relaxed_in": "r²SCAN", "starting_structure": "a measured one from the Crystallography Open Database", "before_relaxation": {"space_group": "Pnma", "cell": {"a": 5.563, "b": 2.977, "c": 4.147}, "sites": [["Mn", "4c", 0.1759, 0.25, 0.1208], ["B", "4c", 0.0341, 0.25, 0.6128]]}}, "values": {"volume_Å3_per_atom": 8.32, "density_g_per_cm3": 6.56, "formation_energy_eV_per_atom": -0.468, "cohesive_energy_eV_per_atom": 5.18, "band_gap_eV": 0.0, "magnetic_order": "ferromagnetic", "net_spin_moment_μB_per_formula_unit": 2.08, "largest_atomic_spin_moment_μB": 2.15}, "measured": ["Measured at 300 K: a = 5.563 Å, b = 2.977 Å and c = 4.147 Å (Bocarsly et al., Chemistry of Materials, 2019; COD 4003013). The relaxed volume is 3.1% smaller. In the measured cell, the relaxed fractional coordinates put every atom within 0.02 Å of its measured place."], "notes_on_the_results": {"notes": ["Relaxed MnB: space group Pnma, 8 atoms in the primitive cell, 8.32 Å³ per atom, 6.56 g/cm³", "Neighbours: Mn has 7 B at 2.16 to 2.22 Å and 10 Mn at 2.62 to 2.96 Å. B has 2 B at 1.80 Å (111° apart) and 7 Mn at 2.16 to 2.22 Å.", "Formation energy: −0.468 eV per atom, from antiferromagnetic δ-Mn (space group Im-3m, lower in r²SCAN than its usual form) and α-rhombohedral B (space group R-3m).", "Cohesive energy: 5.18 eV per atom, from free atoms. The elements' own are Mn 3.23, B 6.19.", "Magnetism: ferromagnetic, with a net moment of 2.08 μB per formula unit (μ₀M = 1.458 T). The moments within atomic spheres, whose radii are about 0.4 of each atom's shortest bond and so grow with it, are Mn 2.15, B −0.11 μB.", "This is the lowest state found from 18 collinear starts. On the structure relaxed from parallel spins, rougher runs with fewer k-points give the states these energies in meV per Mn, by the share of Mn–Mn pairs that are opposed: parallel, 0; none at 2.62 Å, half at 2.66 Å and half at 2.94 Å, +131; half at 2.62 Å, half at 2.66 Å and none at 2.94 Å, +146; half at 2.62 Å, half at 2.66 Å and half at 2.94 Å, +212; all at 2.62 Å, none at 2.66 Å and all at 2.94 Å, +214. With each relaxed and with the full k-points, the best other state lies 114 meV per Mn higher. The list leaves out further states, from +242 up.", "Band gap (r²SCAN): none, so it is a metal. Its electrons could fill whole bands, but these overlap the next by at least 0.91 eV. The density of states at the Fermi level, averaged over about 0.1 eV, is 0.19 per eV per atom. Its spin polarisation is 27%, in favour of the minority spin."]}, "run_times": {"this_calculation": ["r²SCAN single point, 14 runs (8 atoms): from 6 s (120 k-points, spin-polarised) to 13 s (480 k-points, spin-polarised, light settings) on 4 vCPUs (AMD EPYC), summing to 2.3 min.", "r²SCAN single point, 12 runs (spin-polarised): from 4 s to 12 s (both of those: 16 atoms, 240 k-points, light settings) on 16 vCPUs (AMD EPYC), summing to 82 s.", "r²SCAN relaxation, 5 runs (spin-polarised): from 8 s (8 atoms, 540 k-points, 6 steps) to 62 s (16 atoms, 324 k-points, 8 steps) on 16 vCPUs (AMD EPYC), summing to 1.9 min.", "r²SCAN single point with band energies (8 atoms, 1,296 k-points, bands at 510 k-points, spin-polarised): 13 s on 16 vCPUs (AMD EPYC).", "Together these used 64 vCPU-minutes."]}}